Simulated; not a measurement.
{"formula": "SrRhGa2", "space_group": "R-3m", "property": "orbital make-up of the electronic states", "method": {"name": "r²SCAN, with Löwdin's projections of the states", "program": "our DFT code", "known_error": "In our tests on 61 crystals, our DFT code and VASP agreed within 0.05 eV on a centre and 1 point on a share nine times in ten, but another choice of orbitals often changes a share by 10 to 60% of itself, and typically moves a centre by 0.1 eV, or by 0.3 for an early metal's d and 0.7 for a metal's p."}, "notes": ["Our DFT code projects the states on free atoms' orbitals, made orthogonal by Löwdin's method, and our own script averages over energy, so counts and shares are approximate.", "A shell's centre is the mean energy of the middle 80% of its filled states, over all its element's atoms, and its marks are the means around their 10% and 90% points. Its count includes its share of the bonds, so a formally empty shell has one too.", "Energies are from the Fermi level, and states are counted down to −12 eV, or −17 for Ga 4s and Ga 4p. A shell may have gaps between its marks, so its centre is a mean and needn't be a level. Weight in a distant band can pull a mark far out, and the centre too.", "Densities of states are of both spins, and are converged to about 5%, except beside narrow peaks and in dips. Those at the Fermi level are averaged over about 0.1 eV, so beside a steep edge they take in its tail.", "The rest of the states lies in shells that aren't named, such as most elements' outer s, or in no orbital, as between the atoms. Most metals' empty p shells aren't projected on, so their neighbours' counts and shares take in part of that weight.", "The empty d shell of Sr is projected on for the shares, and not for the counts.", "The d shell of Sr is wide enough to take in part of the neighbours' states, so its weight at the Fermi level can be too high."], "caution": "The crystal's structure or ground state is in some doubt; see the notes after the results.", "structure": {"cell": {"a": 4.273, "c": 16.661}, "sites": [["Sr", "3a", 0, 0, 0], ["Rh", "3b", 0, 0, 0.5], ["Ga", "6c", 0, 0, 0.2006]], "relaxed_in": "r²SCAN", "starting_structure": "a calculated one from the Alexandria database"}, "values": {"filled_shells": {"Rh 4d": {"electrons_per_atom": 8.5, "centre_eV": -2.53, "lower_mark_eV": -4.5, "upper_mark_eV": -1.4}, "Ga 4s": {"electrons_per_atom": 1.2, "centre_eV": -6.72, "lower_mark_eV": -9.2, "upper_mark_eV": -2.3}, "Ga 4p": {"electrons_per_atom": 2.3, "centre_eV": -2.91, "lower_mark_eV": -7.0, "upper_mark_eV": -0.5}}, "states_at_the_fermi_level_per_eV_per_atom": 0.49, "mean_states_per_eV_per_atom_in_ranges_from_the_fermi_level": {"−1.5 to 0 eV": 0.46, "−0.3 to 0 eV": 0.38, "0 to 0.3 eV": 0.59, "0 to 1.5 eV": 0.53}, "shares_at_the_fermi_level_percent": {"Ga 4p": 39, "Sr 4d": 28, "Rh 4d": 25, "Ga 4s": 3, "the rest": 5}, "states_at_the_fermi_level_per_eV_per_atom_of_its_element": {"Sr 4d": 0.55, "Rh 4d": 0.48, "Ga 4s": 0.031, "Ga 4p": 0.38}}, "ground_state": {"method": "r²SCAN", "program": "our DFT code", "energy_above_hull_meV_per_atom": 67, "magnetic_order": "none"}, "notes_on_the_results": {"notes": ["Within 1.5 eV of the Fermi level the density of states, per eV and atom and averaged over about 0.1 eV, is highest (0.95) at +0.45 eV. It stays above half of that from −0.03 to +0.72 eV. Within 1.5 eV of the Fermi level it is lowest (0.31) at the upper end of that range.", "The remaining notes are on the crystal's structure and ground state.", "Another structure of this formula, one built by analogy with a form of SrRhIn₂, in space group Cmcm, lies 11 meV per atom below the crystal."]}, "run_times": {"this_property": ["Our DFT code, r²SCAN single point with density of states, 2 runs (4 atoms, 10×10×10 k-mesh, 18×18×18 k-mesh for the density of states): 17 to 20 s each on 16 vCPUs (Intel Xeon).", "Of these, the runs added for the analysis of the shells (methods run: r²SCAN) used 4.5 vCPU-minutes.", "Of these, the runs added for the analysis of the Fermi level (methods run: r²SCAN) used 5.3 vCPU-minutes.", "A calculation may also rest on runs that weren't added for it."]}}